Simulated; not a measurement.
{"formula": "Sr2CrBr6", "space_group": "P2_1/c", "property": "magnetic ground state among collinear orders", "method": {"name": "r²SCAN+U+rVV10 (U = 1 eV on Cr)", "program": "dft", "known_error": "On oxides and halides with a U in our tests, it told rightly whether a magnet has a net moment or is an antiferromagnet in 158 of 184, missed measured ordered moments by 0.3 μB on average, and gave an order to 10 of 11 that really have none. Its competing phases and elements may have used any of our builds. Put on one zero, their energies agreed within 0.13 meV per atom in nine of ten, but about one magnetic run in fifty ended in another state."}, "notes": ["The moments are spins alone, and a site's is that within a sphere whose radius is about 0.4 of its atom's shortest bond.", "In our tests on five chlorides and bromides, the gap in r²SCAN with a U was up to 1.5 eV too narrow."], "caution": "Some of these results are doubtful; see the notes after them.", "values": {"magnetic_order": "ferromagnetic", "kind_of_order_is_decided_in_this_method": false, "net_moment_μB_per_formula_unit": 4.0, "magnetisation_T": 0.18, "site_moments_μB": {"Cr": 3.55}, "list_of_orders": [{"order": "parallel spins", "energy_meV_per_magnetic_atom": 0}, {"order": "spins opposed in none of the Cr–Cr pairs at 6.72 Å and half at 7.12 Å", "energy_meV_per_magnetic_atom": 0.2}, {"order": "spins opposed in all of the Cr–Cr pairs at 6.72 Å and half at 7.12 Å", "energy_meV_per_magnetic_atom": 0.3}, {"order": "spins opposed in all of the Cr–Cr pairs at 6.72 Å and none at 7.12 Å", "energy_meV_per_magnetic_atom": 0.4}]}, "structure": {"cell": {"a": 6.723, "b": 8.091, "c": 11.712, "beta": 124.15}, "sites": [["Sr", "4e", 0.2885, 0.1155, 0.7432], ["Cr", "2a", 0, 0, 0], ["Br", "4e", 0.1354, 0.0262, 0.2497], ["Br", "4e", 0.2256, 0.68, 0.0577], ["Br", "4e", 0.3761, 0.1615, 0.0534]], "relaxed_in": "r²SCAN+U+rVV10 (U = 1 eV on Cr)", "starting_structure": "a calculated one from the Alexandria database"}, "ground_state": {"method": "r²SCAN+U+rVV10", "program": "dft", "energy_above_hull_meV_per_atom": 0}, "notes_on_the_results": {"notes": ["By their coarse meshes of k-points, the list's energies can be several meV off.", "The magnetic order is undecided, since the lowest states are too close to rank with confidence. One of them has opposed spins and no net moment, and the values are for another.", "This is the lowest state found from six collinear starts. The list's distances and energies, per Cr, are from rougher runs with fewer k-points, on the structure relaxed from parallel spins. With the full k-points, and relaxed only where that promised a gain, the best other state lies 0.2 meV per Cr higher. The gap depends on the order: in r²SCAN+U+rVV10 and on the same k-points, another state, with opposed spins and no net moment, has a gap that is 0.08 eV wider. The list leaves out further states, from +1.1 up.", "The electrons with a U may settle in several states, and this is the lowest that a search found in this cell."]}}